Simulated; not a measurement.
{"formula": "YSc2Ga4", "space_group": "Immm", "property": "Bader charges", "method": {"name": "r²SCAN, with Bader's analysis of the density", "program": "our DFT code", "known_error": "In our tests on over 100 crystals, our DFT code's and VASP's mean charges of an element differed by 0.01 e in the median, and by about 0.3 e at most, in perchlorates, where our DFT code's match a calculation with all the electrons."}, "notes": ["Sites are numbered by element in the order of the structure's list, and are given only where an element's atoms differ by 0.05 e or more.", "A Bader charge is not an oxidation state: in a salt it's usually smaller, and in an alloy it also counts how the atoms share the space.", "Our own script averages the atoms' charges, and gives any maximum of the density on a bond between two like atoms of a non-metal or metalloid to those atoms.", "Electrons between the atoms, as in an electride, count as an atom's unless the density has a maximum there."], "values": {"mean_charges_e": {"Y": 1.65, "Sc": 1.51, "Ga": -1.17}, "charges_of_unlike_sites_e": {"Ga1": -1.01, "Ga2": -1.32}, "mean_basin_volumes_Å3": {"Y": 16.6, "Sc": 12.9, "Ga": 25.1}}, "structure": {"cell": {"a": 4.078, "b": 4.011, "c": 17.461}, "sites": [["Y", "2a", 0, 0, 0], ["Sc", "4j", 0.5, 0, 0.3143], ["Ga", "4i", 0, 0, 0.4301], ["Ga", "4j", 0.5, 0, 0.1525]], "relaxed_in": "r²SCAN", "starting_structure": "a calculated one from the Alexandria database"}, "ground_state": {"method": "r²SCAN", "program": "our DFT code", "energy_above_hull_meV_per_atom": 12, "magnetic_order": "none"}, "run_times": {"this_property": ["Our DFT code, r²SCAN single point with Bader charges (7 atoms, 576 k-points): 24 s on 4 vCPUs (AMD EPYC)."]}}